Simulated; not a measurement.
{"formula": "TaNb6Mo3", "space_group": "P2_1/m", "property": "electric field gradients and quadrupole couplings", "method": {"name": "r²SCAN", "program": "dft", "known_error": "In our tests on 74 crystals, 83 quadrupole couplings of various elements lay typically 10% from the measured ones, and within 25% four times in five, though small ones can be far off."}, "notes": ["Spin–orbit coupling is left out, which can move the gradients at and beside Ta. In our tests it moved some heavy elements' by next to nothing, and Bi's in Bi₂Se₃ by over half."], "caution": "Some of these results are doubtful; see the notes after them.", "values": {"sites": null}, "structure": {"cell": {"a": 7.962, "b": 4.571, "c": 9.79, "beta": 105.21}, "sites": [["Ta", "2e", 0.0486, 0.25, 0.4031], ["Nb", "2e", 0.1614, 0.25, 0.7059], ["Nb", "2e", 0.3552, 0.25, 0.2985], ["Nb", "2e", 0.5488, 0.25, 0.9022], ["Nb", "2e", 0.7398, 0.25, 0.4959], ["Nb", "2e", 0.8526, 0.25, 0.7959], ["Nb", "2e", 0.9445, 0.25, 0.0972], ["Mo", "2e", 0.2499, 0.25, 0.0012], ["Mo", "2e", 0.4501, 0.25, 0.6004], ["Mo", "2e", 0.6496, 0.25, 0.199]], "relaxed_in": "r²SCAN", "starting_structure": "a calculated one from the Alexandria database"}, "ground_state": {"method": "r²SCAN", "program": "dft", "energy_above_hull_meV_per_atom": 21, "magnetic_order": "none"}, "notes_on_the_results": {"notes": ["The gradients are for atoms at rest. Vzz is the tensor's principal value of largest size, in 10²¹ V/m², and η its asymmetry. C_Q is the size of eQVzz/h, for ⁹³Nb, which has spin 9/2 and Q = −320 mb (Stone, IAEA, INDC(NDS)-0833, 2021). A site's number counts its element's sites in the structure's order. None is given as a value, since a gradient at Nb didn't settle.", "At Nb1, Vzz = +1.05 along a and η = 0.97, so ⁹³Nb has C_Q = 8.09 MHz and its highest NQR line at 1.24 MHz. A coarser mesh of k-points changes it by 15%.", "At Nb2, Vzz = +1.19 along b and η = 0.94, so ⁹³Nb has C_Q = 9.20 MHz and its highest NQR line at 1.42 MHz. A coarser mesh of k-points changes it by 16%.", "At Nb3, Vzz = −1.10 at 84° to its shortest bond (to Mo) and η = 0.84, so ⁹³Nb has C_Q = 8.48 MHz and its highest NQR line at 1.33 MHz. A coarser mesh of k-points changes it by 16%.", "The gradient at Nb4 didn't settle, since its Vzz of about −0.62 changes by 0.19 on a coarser mesh of k-points.", "At Nb5, Vzz = +0.95 at 60° to its shortest bond (to Nb) and η = 0.81, so ⁹³Nb has C_Q = 7.35 MHz and its highest NQR line at 1.16 MHz. A coarser mesh of k-points changes it by 19%.", "At Nb6, Vzz = −1.37 at 13° to its shortest bond (to Mo) and η = 0.56, so ⁹³Nb has C_Q = 10.6 MHz and its highest NQR line at 1.72 MHz. A coarser mesh of k-points changes it by 13%.", "By Löwdin's projections, Nb2's d orbitals hold 4.31 electrons, and dxy + dx²−y² − (dxz + dyz)/2 − dz² is −0.02, with z along the axis of Vzz; Nb3's d orbitals hold 4.25 electrons, and dxy + dx²−y² − (dxz + dyz)/2 − dz² is +0.01, with z along the axis of Vzz; Nb6's d orbitals hold 4.31 electrons, and dxy + dx²−y² − (dxz + dyz)/2 − dz² is +0.03, with z along the axis of Vzz. These counts move charge from anions to cations, so they compare only between sites with like neighbours, and to about 0.03 electron. A positive imbalance makes Vzz more positive, but uneven p orbitals, which aren't counted, often outweigh it.", "Vzz at other sites: Ta +3.44, Mo1 +0.31, Mo2 −1.49, Mo3 −1.02. Vzz at Mo1 is unsure, since it changes much with the k-points.", "At another element's site that isn't called unsure, a coarser mesh of k-points may change the gradient by up to a quarter, or by 0.04 × 10²¹ V/m² where it is small."]}, "run_times": {"this_property": ["r²SCAN single point with electric field gradients, 2 runs (20 atoms): 35 s (540 k-points) and 37 s (270 k-points) on 16 vCPUs.", "r²SCAN single point (20 atoms, 270 k-points): 28 s on 16 vCPUs (AMD EPYC).", "Together these used 27 vCPU-minutes."]}}